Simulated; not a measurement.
{"material": "Rh(001) on ZrSiO₄(100) (zircon structure)", "family": "metal films on oxides and halides", "design": {"metal": "Rh(001)", "substrate": "ZrSiO4(100)"}, "interface": "Rh(001) on ZrSiO₄(100) (zircon structure)", "metal_structure": "fcc", "model": "A clean film on a clean face, at 0 K. It is strained to a common cell with at least six of its atoms to a layer, and never to a smaller one or a multiple of that, even where the two lattices match, so it usually meets the face at many different sites. The work of adhesion is the work to part them, or twice the metal's surface energy if that is less. The contact angle follows from it by the Young–Dupré equation.", "method": "r²SCAN+rVV10 with PAW at 450 eV, in the DFT code. The learned potential PET-MAD searched for the face's reconstruction and the film's placing, and DFT relaxed the lowest that it found, with the ceramic's lower half held and the film's outer layers rigid. There is no dipole correction. Each material's crystal and surface energy, and an insulator's band edges, were calculated once beforehand, and aren't among this design's timed runs.", "check_against_measurements": {"summary": "The work of adhesion was compared with published wetting, mostly read at second hand (Harding 1970, Ogino 1973, Li 1992, Gladkikh 2015, and others). Nearly all is of liquid drops, whose works were divided by 0.78, the median ratio of the liquids' measured tensions to the calculated surface energies. On 46 pairs, changes were 0.73 J/m² off, against 0.84 for predicting none, but changes of substrate alone were no better than predicting none, and Fe, Co and Ni on silica came out about 1 J/m² too low. So the least change is supported only for a change of metal. A single contact angle, fitted to all pairs, does better, at 0.60. Pairs that reacted in the laboratory were left out, though some are allowed here, such as Ti on MgO. The angle was not scored, and the height and the barrier are unchecked. Three pairs that were found later, on Y₂O₃ and BaTiO₃, were missed by 0.4 to 0.6 J/m², and leave those figures nearly as they are. Only 16 of the listed crystals were compared, so the rest are unchecked, as are films of Sb, Bi and compounds.", "properties": {"work of adhesion": {"bar": "missed, with an error in a change of 0.73 J/m² where at most 0.45 was allowed, and 73% of signs right where 80% were needed", "least_change_taken_as_resolved": "0.8 J/m²"}}, "failed": {"a work of adhesion's change between two substrates": "an error in a change of 0.68 J/m², against a bar of 0.45 and 0.60 for predicting no change"}}, "work_of_adhesion_J_per_m2": 1.25, "work_to_part_J_per_m2": 1.25, "work_to_part_before_sides_relax_J_per_m2": 1.51, "work_to_part_by_PET_MAD_J_per_m2": 0.71, "contact_angle_degrees": 126, "metal_surface_energy_J_per_m2": 3.08, "ceramic_surface_energy_mean_of_both_faces_J_per_m2": 1.28, "first_layer_above_highest_ceramic_atom_angstrom": 1.9, "first_layer_to_nearest_ceramic_atom": {"Rh–O": {"least_angstrom": 2.02, "mean_angstrom": 2.7}, "Rh–Zr": {"least_angstrom": 3.29, "mean_angstrom": 3.54}, "Rh–Si": {"least_angstrom": 3.37, "mean_angstrom": 3.55}}, "in_the_top_angstrom_of_a_cell_of_the_bare_face": "2 O", "area_angstrom2": 118.6, "film_principal_strains": [0.0185, -0.0455], "angle_as_laid_between_film_shortest_in_plane_bond_and_face_shortest_repeat_degrees": 25.3, "k_mesh": [4, 2, 1], "electron_barrier_with_HSE06_edges_eV": 2.36, "ceramic_HSE06_gap_on_its_mesh_eV": 6.51, "barrier_range_over_the_middle_atoms_eV": 0.32, "barrier_definition": "The bulk's HSE06 conduction edge, lined up on the electrostatic potential at the slab's middle atoms, less the slab's r²SCAN+rVV10 Fermi level. The range is the span of those atoms' line-ups. That span is between single sites of a thin, relaxed slab, and isn't the mean's error. In 173 test designs the innermost atoms alone moved the mean by at most about 0.25 eV.", "bulk_HSE06_and_r2SCAN_edges_seconds_on_16_CPUs": 24, "structure_relaxed_by_PET_MAD": {"cell_angstrom": [[5.982, 0.0, 0.0], [0.0, 19.822, 0.0], [0.0, 0.0, 27.601]], "elements": ["O", "O", "O", "O", "O", "O", "Zr", "Zr", "Zr", "Si", "Si", "Si", "O", "O", "O", "O", "O", "O", "Zr", "Zr", "Zr", "Si", "Si", "Si", "O", "O", "O", "O", "O", "O", "O", "O", "O", "O", "O", "O", "O", "O", "O", "O", "O", "O", "Zr", "Zr", "Zr", "Si", "Si", "Si", "O", "O", "O", "O", "O", "O", "Zr", "Zr", "Zr", "Si", "Si", "Si", "O", "O", "O", "O", "O", "O", "O", "O", "O", "O", "O", "O", "O", "O", "O", "O", "O", "O", "Zr", "Zr", "Zr", "Si", "Si", "Si", "O", "O", "O", "O", "O", "O", "Zr", "Zr", "Zr", "Si", "Si", "Si", "O", "O", "O", "O", "O", "O", "O", "O", "O", "O", "O", "O", "Rh", "Rh", "Rh", "Rh", "Rh", "Rh", "Rh", "Rh", "Rh", "Rh", "Rh", "Rh", "Rh", "Rh", "Rh", "Rh", "Rh", "Rh", "Rh", "Rh", "Rh", "Rh", "Rh", "Rh", "Rh", "Rh", "Rh", "Rh", "Rh", "Rh", "Rh", "Rh", "Rh", "Rh", "Rh", "Rh", "Rh", "Rh", "Rh", "Rh", "Rh", "Rh", "Rh", "Rh", "Rh", "Rh", "Rh", "Rh", "Rh", "Rh", "Rh", "Rh", "Rh", "Rh", "Rh", "Rh", "Rh", "Rh", "Rh", "Rh", "Rh", "Rh", "Rh", "Rh", "Rh", "Rh", "Rh", "Rh"], "positions_angstrom": [[2.499, 1.65, 5.501], [2.499, 8.258, 5.501], [2.499, 14.865, 5.501], [3.483, 4.954, 5.5], [3.483, 11.562, 5.5], [3.483, 18.169, 5.5], [5.163, 4.954, 6.722], [5.163, 11.561, 6.722], [5.163, 18.168, 6.722], [3.704, 1.65, 6.563], [3.704, 8.258, 6.563], [3.704, 14.865, 6.563], [4.842, 2.841, 6.546], [4.842, 9.449, 6.546], [4.842, 16.056, 6.546], [4.843, 0.46, 6.547], [4.843, 7.068, 6.547], [4.843, 13.675, 6.547], [0.819, 1.65, 6.723], [0.819, 8.258, 6.723], [0.819, 14.865, 6.723], [2.278, 4.953, 6.563], [2.278, 11.56, 6.563], [2.278, 18.168, 6.563], [1.141, 6.144, 6.547], [1.141, 12.751, 6.547], [1.141, 19.358, 6.547], [1.14, 3.763, 6.546], [1.14, 10.371, 6.546], [1.14, 16.978, 6.546], [2.723, 1.651, 7.91], [2.723, 8.258, 7.91], [2.723, 14.866, 7.91], [3.261, 4.954, 7.909], [3.261, 11.562, 7.909], [3.261, 18.169, 7.909], [5.646, 4.955, 8.768], [5.646, 11.562, 8.768], [5.646, 18.17, 8.768], [0.336, 1.653, 8.768], [0.336, 8.26, 8.768], [0.336, 14.867, 8.768], [2.243, 1.652, 9.986], [2.243, 8.259, 9.986], [2.243, 14.866, 9.986], [0.748, 4.956, 9.986], [0.748, 11.563, 9.986], [0.748, 18.17, 9.986], [1.818, 6.174, 9.986], [1.818, 12.781, 9.986], [1.818, 19.389, 9.986], [1.818, 3.737, 9.986], [1.818, 10.345, 9.986], [1.818, 16.952, 9.986], [3.739, 4.956, 9.986], [3.739, 11.563, 9.986], [3.739, 18.17, 9.986], [5.235, 1.652, 9.986], [5.235, 8.259, 9.986], [5.235, 14.867, 9.986], [4.164, 2.87, 9.986], [4.164, 9.478, 9.986], [4.164, 16.085, 9.986], [4.164, 0.434, 9.986], [4.164, 7.041, 9.986], [4.164, 13.648, 9.986], [5.668, 4.954, 11.229], [5.673, 11.566, 11.234], [5.668, 18.167, 11.231], [0.314, 1.657, 11.229], [0.315, 8.265, 11.232], [0.312, 14.867, 11.234], [2.68, 1.665, 12.063], [2.669, 8.282, 12.085], [2.68, 14.863, 12.097], [3.306, 4.946, 12.065], [3.308, 11.569, 12.098], [3.316, 18.153, 12.085], [5.245, 4.959, 13.284], [5.246, 11.565, 13.298], [5.247, 18.188, 13.3], [3.733, 1.657, 13.297], [3.729, 8.252, 13.316], [3.724, 14.885, 13.348], [4.826, 2.863, 13.342], [4.82, 9.463, 13.342], [4.819, 16.092, 13.355], [4.825, 0.451, 13.297], [4.826, 7.049, 13.292], [4.815, 13.671, 13.354], [0.742, 1.653, 13.286], [0.741, 8.246, 13.306], [0.746, 14.871, 13.299], [2.255, 4.954, 13.302], [2.267, 11.549, 13.352], [2.261, 18.183, 13.318], [1.164, 6.161, 13.298], [1.177, 12.765, 13.356], [1.162, 19.385, 13.289], [1.158, 3.751, 13.338], [1.17, 10.345, 13.355], [1.168, 16.973, 13.339], [2.575, 1.652, 14.421], [2.595, 8.19, 14.475], [2.569, 14.903, 14.487], [3.412, 4.957, 14.425], [3.426, 11.542, 14.488], [3.396, 18.25, 14.475], [4.1, 10.871, 16.38], [1.583, 9.761, 16.447], [5.214, 8.558, 16.388], [3.031, 13.234, 16.478], [6.478, 12.059, 16.371], [4.468, 16.703, 16.445], [1.945, 15.59, 16.381], [5.548, 14.403, 16.369], [3.399, 19.056, 16.414], [0.836, 17.908, 16.393], [4.844, 22.547, 16.425], [2.303, 21.407, 16.423], [5.854, 20.231, 16.341], [3.752, 24.886, 16.419], [1.207, 23.743, 16.43], [2.658, 27.233, 16.418], [6.178, 26.059, 16.342], [5.809, 10.323, 18.256], [3.381, 9.163, 18.292], [0.908, 7.995, 18.314], [4.784, 12.656, 18.308], [2.309, 11.49, 18.298], [6.216, 16.141, 18.256], [3.732, 14.974, 18.298], [1.258, 13.808, 18.307], [5.133, 18.469, 18.314], [2.661, 17.301, 18.289], [6.549, 21.974, 18.299], [4.071, 20.787, 18.263], [1.616, 19.644, 18.27], [5.475, 24.312, 18.298], [3.022, 23.144, 18.29], [4.426, 26.642, 18.27], [1.971, 25.499, 18.265], [4.078, 10.9, 20.207], [1.614, 9.734, 20.207], [5.133, 8.568, 20.207], [3.022, 13.232, 20.207], [6.541, 12.066, 20.207], [4.43, 16.73, 20.207], [1.966, 15.564, 20.207], [5.485, 14.398, 20.207], [3.374, 19.062, 20.207], [0.91, 17.896, 20.207], [4.782, 22.56, 20.207], [2.318, 21.394, 20.207], [5.837, 20.228, 20.207], [3.726, 24.892, 20.207], [1.262, 23.726, 20.207], [2.67, 27.224, 20.207], [6.189, 26.058, 20.207], [5.837, 10.317, 22.101], [3.374, 9.151, 22.101], [0.91, 7.985, 22.101], [4.781, 12.649, 22.101], [2.318, 11.483, 22.101], [6.189, 16.148, 22.101], [3.726, 14.981, 22.101], [1.262, 13.815, 22.101], [5.133, 18.48, 22.101], [2.67, 17.314, 22.101], [6.541, 21.978, 22.101], [4.078, 20.812, 22.101], [1.614, 19.646, 22.101], [5.485, 24.31, 22.101], [3.022, 23.144, 22.101], [4.43, 26.642, 22.101], [1.966, 25.476, 22.101]]}, "structure_relaxed_by_DFT": {"cell_angstrom": [[5.982, 0.0, 0.0], [0.0, 19.822, 0.0], [0.0, 0.0, 27.601]], "elements": ["O", "O", "O", "O", "O", "O", "Zr", "Zr", "Zr", "Si", "Si", "Si", "O", "O", "O", "O", "O", "O", "Zr", "Zr", "Zr", "Si", "Si", "Si", "O", "O", "O", "O", "O", "O", "O", "O", "O", "O", "O", "O", "O", "O", "O", "O", "O", "O", "Zr", "Zr", "Zr", "Si", "Si", "Si", "O", "O", "O", "O", "O", "O", "Zr", "Zr", "Zr", "Si", "Si", "Si", "O", "O", "O", "O", "O", "O", "O", "O", "O", "O", "O", "O", "O", "O", "O", "O", "O", "O", "Zr", "Zr", "Zr", "Si", "Si", "Si", "O", "O", "O", "O", "O", "O", "Zr", "Zr", "Zr", "Si", "Si", "Si", "O", "O", "O", "O", "O", "O", "O", "O", "O", "O", "O", "O", "Rh", "Rh", "Rh", "Rh", "Rh", "Rh", "Rh", "Rh", "Rh", "Rh", "Rh", "Rh", "Rh", "Rh", "Rh", "Rh", "Rh", "Rh", "Rh", "Rh", "Rh", "Rh", "Rh", "Rh", "Rh", "Rh", "Rh", "Rh", "Rh", "Rh", "Rh", "Rh", "Rh", "Rh", "Rh", "Rh", "Rh", "Rh", "Rh", "Rh", "Rh", "Rh", "Rh", "Rh", "Rh", "Rh", "Rh", "Rh", "Rh", "Rh", "Rh", "Rh", "Rh", "Rh", "Rh", "Rh", "Rh", "Rh", "Rh", "Rh", "Rh", "Rh", "Rh", "Rh", "Rh", "Rh", "Rh", "Rh"], "positions_angstrom": [[2.499, 1.65, 5.501], [2.499, 8.258, 5.501], [2.499, 14.865, 5.501], [3.483, 4.954, 5.5], [3.483, 11.562, 5.5], [3.483, 18.169, 5.5], [5.163, 4.954, 6.722], [5.163, 11.561, 6.722], [5.163, 18.168, 6.722], [3.704, 1.65, 6.563], [3.704, 8.258, 6.563], [3.704, 14.865, 6.563], [4.842, 2.841, 6.546], [4.842, 9.449, 6.546], [4.842, 16.056, 6.546], [4.843, 0.46, 6.547], [4.843, 7.068, 6.547], [4.843, 13.675, 6.547], [0.819, 1.65, 6.723], [0.819, 8.258, 6.723], [0.819, 14.865, 6.723], [2.278, 4.953, 6.563], [2.278, 11.56, 6.563], [2.278, 18.168, 6.563], [1.141, 6.144, 6.547], [1.141, 12.751, 6.547], [1.141, 19.358, 6.547], [1.14, 3.763, 6.546], [1.14, 10.371, 6.546], [1.14, 16.978, 6.546], [2.723, 1.651, 7.91], [2.723, 8.258, 7.91], [2.723, 14.866, 7.91], [3.261, 4.954, 7.909], [3.261, 11.562, 7.909], [3.261, 18.169, 7.909], [5.646, 4.955, 8.768], [5.646, 11.562, 8.768], [5.646, 18.17, 8.768], [0.336, 1.653, 8.768], [0.336, 8.26, 8.768], [0.336, 14.867, 8.768], [2.243, 1.652, 9.986], [2.243, 8.259, 9.986], [2.243, 14.866, 9.986], [0.748, 4.956, 9.986], [0.748, 11.563, 9.986], [0.748, 18.17, 9.986], [1.818, 6.174, 9.986], [1.818, 12.781, 9.986], [1.818, 19.389, 9.986], [1.818, 3.737, 9.986], [1.818, 10.345, 9.986], [1.818, 16.952, 9.986], [3.739, 4.956, 9.986], [3.739, 11.563, 9.986], [3.739, 18.17, 9.986], [5.235, 1.652, 9.986], [5.235, 8.259, 9.986], [5.235, 14.867, 9.986], [4.164, 2.87, 9.986], [4.164, 9.478, 9.986], [4.164, 16.085, 9.986], [4.164, 0.434, 9.986], [4.164, 7.041, 9.986], [4.164, 13.648, 9.986], [5.658, 4.95, 11.21], [5.662, 11.56, 11.213], [5.661, 18.162, 11.211], [0.325, 1.658, 11.209], [0.322, 8.267, 11.21], [0.322, 14.87, 11.213], [2.689, 1.674, 12.03], [2.665, 8.282, 12.056], [2.679, 14.875, 12.069], [3.294, 4.936, 12.032], [3.306, 11.557, 12.068], [3.319, 18.147, 12.056], [5.226, 4.967, 13.282], [5.237, 11.571, 13.303], [5.252, 18.18, 13.294], [3.746, 1.651, 13.264], [3.721, 8.261, 13.291], [3.731, 14.874, 13.31], [4.828, 2.863, 13.327], [4.806, 9.475, 13.308], [4.814, 16.09, 13.332], [4.828, 0.441, 13.251], [4.808, 7.052, 13.253], [4.818, 13.662, 13.291], [0.758, 1.644, 13.283], [0.734, 8.253, 13.296], [0.751, 14.86, 13.308], [2.24, 4.96, 13.268], [2.259, 11.558, 13.313], [2.266, 18.173, 13.294], [1.157, 6.17, 13.257], [1.17, 12.769, 13.298], [1.176, 19.379, 13.253], [1.157, 3.748, 13.329], [1.174, 10.343, 13.333], [1.183, 16.956, 13.316], [2.58, 1.635, 14.381], [2.573, 8.225, 14.446], [2.584, 14.823, 14.469], [3.406, 4.975, 14.384], [3.412, 11.604, 14.465], [3.417, 18.219, 14.446], [4.11, 10.862, 16.328], [1.574, 9.748, 16.385], [5.199, 8.556, 16.358], [3.024, 13.234, 16.392], [6.476, 12.06, 16.344], [4.469, 16.716, 16.384], [1.931, 15.604, 16.332], [5.548, 14.405, 16.341], [3.371, 19.073, 16.374], [0.844, 17.909, 16.364], [4.819, 22.556, 16.4], [2.291, 21.405, 16.382], [5.852, 20.24, 16.344], [3.754, 24.882, 16.378], [1.223, 23.73, 16.404], [2.672, 27.212, 16.375], [6.172, 26.046, 16.345], [5.826, 10.324, 18.229], [3.379, 9.161, 18.246], [0.907, 7.985, 18.268], [4.774, 12.657, 18.258], [2.312, 11.487, 18.244], [6.196, 16.14, 18.232], [3.728, 14.976, 18.245], [1.266, 13.807, 18.258], [5.134, 18.479, 18.269], [2.663, 17.302, 18.246], [6.538, 21.971, 18.267], [4.071, 20.797, 18.236], [1.62, 19.64, 18.245], [5.484, 24.315, 18.267], [3.021, 23.142, 18.257], [4.421, 26.645, 18.243], [1.97, 25.488, 18.238], [4.076, 10.9, 20.173], [1.613, 9.734, 20.173], [5.132, 8.568, 20.173], [3.02, 13.232, 20.173], [6.539, 12.066, 20.173], [4.428, 16.73, 20.173], [1.965, 15.564, 20.173], [5.484, 14.398, 20.173], [3.372, 19.062, 20.173], [0.909, 17.896, 20.173], [4.78, 22.56, 20.173], [2.316, 21.394, 20.173], [5.836, 20.228, 20.173], [3.724, 24.892, 20.173], [1.261, 23.726, 20.173], [2.668, 27.224, 20.173], [6.188, 26.058, 20.173], [5.836, 10.317, 22.067], [3.372, 9.151, 22.067], [0.909, 7.985, 22.067], [4.78, 12.649, 22.067], [2.316, 11.483, 22.067], [6.188, 16.147, 22.067], [3.724, 14.981, 22.067], [1.261, 13.815, 22.067], [5.132, 18.479, 22.067], [2.668, 17.313, 22.067], [6.539, 21.977, 22.067], [4.076, 20.811, 22.067], [1.613, 19.645, 22.067], [5.484, 24.309, 22.067], [3.02, 23.143, 22.067], [4.428, 26.641, 22.067], [1.964, 25.475, 22.067]]}, "run_times": ["search of a film's placings with PET-MAD (176 atoms): 188 s on 16 vCPUs (AMD EPYC).", "r²SCAN+rVV10 relaxation of a slab, 5 runs (68 to 176 atoms): 47 to 460 s each on 16 vCPUs (AMD EPYC).", "r²SCAN+rVV10 levels of a slab (176 atoms): 201 s on 16 vCPUs (AMD EPYC)."]}